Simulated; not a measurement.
{"formula": "Sr2Cu4BiAs3", "space_group": "P-4m2", "property": "orbital make-up of the electronic states", "method": {"name": "r²SCAN, with Löwdin's projections of the states", "program": "our DFT code", "known_error": "In our tests on 61 crystals, our DFT code and VASP agreed within 0.05 eV on a centre and 1 point on a share nine times in ten, but another choice of orbitals often changes a share by 10 to 60% of itself, and typically moves a centre by 0.1 eV, or by 0.3 for an early metal's d and 0.7 for a metal's p."}, "notes": ["Our DFT code projects the states on free atoms' orbitals, made orthogonal by Löwdin's method, and our own script averages over energy, so counts and shares are approximate.", "A shell's centre is the mean energy of the middle 80% of its filled states, over all its element's atoms, and its marks are the means around their 10% and 90% points. Its count includes its share of the bonds, so a formally empty shell has one too.", "Energies are from the Fermi level, and states are counted down to −12 eV, or −17 for Bi 6s, Bi 6p, As 4s and As 4p. A shell may have gaps between its marks, so its centre is a mean and needn't be a level. Weight in a distant band can pull a mark far out, and the centre too.", "Densities of states are of both spins, and are converged to about 5%, except beside narrow peaks and in dips. Those at the Fermi level are averaged over about 0.1 eV, so beside a steep edge they take in its tail.", "The rest of the states lies in shells that aren't named, such as most elements' outer s, or in no orbital, as between the atoms. Most metals' empty p shells aren't projected on, so their neighbours' counts and shares take in part of that weight.", "The empty d shell of Sr is projected on for the shares, and not for the counts.", "The d shell of Sr is wide enough to take in part of the neighbours' states, so its weight at the Fermi level can be too high.", "These states are calculated without spin–orbit coupling, which would split Bi 6p."], "structure": {"cell": {"a": 4.371, "c": 10.5}, "sites": [["Sr", "2g", 0, 0.5, 0.2281], ["Cu", "1a", 0, 0, 0], ["Cu", "1b", 0.5, 0.5, 0], ["Cu", "2g", 0, 0.5, 0.6483], ["Bi", "1c", 0.5, 0.5, 0.5], ["As", "1d", 0, 0, 0.5], ["As", "2g", 0, 0.5, 0.8752]], "relaxed_in": "r²SCAN", "starting_structure": "a calculated one from the Alexandria database"}, "values": {"filled_shells": {"Cu 3d": {"electrons_per_atom": 9.8, "centre_eV": -3.03, "lower_mark_eV": -4.1, "upper_mark_eV": -1.9}, "Bi 6s": {"electrons_per_atom": 1.8, "centre_eV": -11.3, "lower_mark_eV": -13.3, "upper_mark_eV": -4.6}, "Bi 6p": {"electrons_per_atom": 3.6, "centre_eV": -3.55, "lower_mark_eV": null, "upper_mark_eV": -0.7}, "As 4s": {"electrons_per_atom": 1.8, "centre_eV": -11.12, "lower_mark_eV": -12.2, "upper_mark_eV": -6.0}, "As 4p": {"electrons_per_atom": 4.3, "centre_eV": -3.28, "lower_mark_eV": -5.5, "upper_mark_eV": -0.8}}, "states_at_the_fermi_level_per_eV_per_atom": 0.26, "mean_states_per_eV_per_atom_in_ranges_from_the_fermi_level": {"−1.5 to 0 eV": 0.47, "−0.3 to 0 eV": 0.33, "0 to 0.3 eV": 0.22, "0 to 1.5 eV": 0.14}, "shares_at_the_fermi_level_percent": {"As 4p": 41, "Cu 3d": 21, "Bi 6p": 18, "Sr 4d": 10, "As 4s": 3, "Bi 6s": 1, "the rest": 5}, "states_at_the_fermi_level_per_eV_per_atom_of_its_element": {"Sr 4d": 0.14, "Cu 3d": 0.14, "Bi 6s": 0.027, "Bi 6p": 0.46, "As 4s": 0.028, "As 4p": 0.36}}, "ground_state": {"method": "r²SCAN", "program": "our DFT code", "energy_above_hull_meV_per_atom": 65, "magnetic_order": "none"}, "notes_on_the_results": {"notes": ["Part of Bi 6p lies far down, among the s bands, which pull its lower mark down to −7.3 eV, so that isn't given as a value.", "Within 1.5 eV of the Fermi level the density of states, per eV and atom and averaged over about 0.1 eV, is highest (0.68) at −1.40 eV. Within 1.5 eV of the Fermi level it is lowest (0.091) at +0.75 eV."]}, "run_times": {"this_property": ["Our DFT code, r²SCAN single point with density of states, 2 runs (10 atoms, 256 k-points, 1,575-point k-mesh for the density of states): 34 to 39 s each on 16 vCPUs (AMD EPYC).", "Of these, the runs added for the analysis of the shells (methods run: r²SCAN) used 9.1 vCPU-minutes.", "Of these, the runs added for the analysis of the Fermi level (methods run: r²SCAN) used 10 vCPU-minutes.", "A calculation may also rest on runs that weren't added for it."]}}